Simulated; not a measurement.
{"formula": "RuRh6Pd", "space_group": "P4/mmm", "property": "plasma frequency and Fermi velocity", "method": {"name": "r²SCAN", "program": "The DFT code and BoltzTraP2 26.3.1", "known_error": "In our tests on 28 metals, its plasma frequencies missed the measured ones by 13% in the median and were mostly too high, most of all in the magnets Fe and FeSn, at 1.7 and 2.6 times the measured."}, "notes": ["BoltzTraP2 interpolated the bands from 2907 irreducible k-points. The sums over the Fermi surface are at 300 K, without spin–orbit coupling. The plasma frequency is Drude's, unscreened. All electrons are taken to have one mean free path λ, which isn't calculated. Correlations that make electrons heavier are left out."], "values": {"plasma_frequency_eV": 7.05, "rms_fermi_velocity_1e5_m_per_s": 4.93, "resistivity_times_mean_free_path_1e-16_ohm_m2": 5.15, "lowest_plasma_frequency_eV": 6.1, "highest_plasma_frequency_eV": 7.48, "resistivity_times_mean_free_path_along_best_axis_1e-16_ohm_m2": 4.57, "resistivity_times_mean_free_path_along_worst_axis_1e-16_ohm_m2": 6.93}, "structure": {"cell": {"a": 3.805, "c": 7.64}, "sites": [["Ru", "1a", 0, 0, 0], ["Rh", "1c", 0.5, 0.5, 0], ["Rh", "1d", 0.5, 0.5, 0.5], ["Rh", "4i", 0, 0.5, 0.2434], ["Pd", "1b", 0, 0, 0.5]], "relaxed_in": "r²SCAN", "starting_structure": "a calculated one from the Alexandria database"}, "ground_state": {"method": "r²SCAN", "program": "dft", "energy_above_hull_meV_per_atom": 34, "magnetic_order": "none"}, "notes_on_the_results": {"notes": ["The plasma frequency is 7.48 eV in the ab plane and 6.10 along c, with a root mean square of 7.05. On their own k-mesh, these sums have 1.08 states per eV and atom at the Fermi level.", "The resistivity times λ is 4.57 × 10⁻¹⁶ Ω m² in the ab plane and 6.93 along c, with a harmonic mean of 5.15."]}, "run_times": {"this_property": ["r²SCAN single point with band energies, 2 runs (8 atoms, 384 k-points): 12 s (bands at 75 k-points) and 17 s (bands at 175 k-points) on 4 vCPUs (AMD EPYC).", "r²SCAN single point with band energies, 10 runs (8 atoms, 384 k-points): from 7 s (bands at 553 k-points) to 20 s (bands at 320 k-points) on 16 vCPUs (AMD EPYC), summing to 2.4 min.", "BoltzTraP2, band interpolation and Boltzmann transport, 5 runs (8 atoms, 12 bands): from 5 s (75 irreducible k-points) to 68 s (2,907 irreducible k-points) on 4 vCPUs (AMD EPYC), summing to 1.7 min.", "Together these used 46 vCPU-minutes."]}}